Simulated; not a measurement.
{"property": "binding of a point defect to a dislocation", "host": "SiC", "host_structure": "zinc-blende", "dislocation": "30° Shockley partial", "burgers_vector": "1/6⟨112⟩, 1.78 Å long", "line": "⟨110⟩", "glide_plane": "{111}", "core": "C core", "form": "glide set, with its core atoms paired along the line", "defect": "Nb in place of Si", "series": ["Substitutes for Si, and its vacancy, at the 30° Shockley partial (C core) in 3C-SiC, by defect", "Nb in place of Si at the dislocations of 3C-SiC, by dislocation"], "definition": "The defect's energy in the perfect crystal less that at its best place found at the core, each over the same cell without it, so that a positive value means attraction. The defect is defined by the atoms added and removed, and may take any shape. The main value has the Fermi level at the middle of each method's own gap, and on each side the charge that HSE06 makes stable there, among those found. The cores' own bands keep their filling.", "cell": "A periodic cell of 576 atoms, 12.3 Å long along the line, has two straight dislocations of opposite sign, joined by a ribbon of intrinsic stacking fault. Each lies 15 Å from the nearest other, and the cell was strained to cancel its mean stress, except along the line. The two cores are chemically unlike. One dislocation takes the defect.", "method": "Plane-wave PAW DFT in our DFT code, at 0 K, with no vibrations or spin–orbit coupling. Every run has a cutoff of 330 eV (the middle of its fade, and below the program's default for many elements) and Gaussian smearing of 0.01 eV. r²SCAN relaxed the structures, at its own lattice. The values in HSE06 and a dielectric-dependent r²SCAN hybrid (15.3% exact exchange, which is 1/ε∞ in r²SCAN) are single points on those. Each supercell's energy follows our DFT code's search for lower electronic states, magnetic ones included. The reference is a perfect supercell of 576 atoms with the same length along the line. Forces are under 0.02 eV/Å, at the k-point (¼, ¼, ¼). Charged cells have Kumagai and Oba's correction, with r²SCAN's static permittivity (a mean of 9.8), and the two cells are aligned by the potential at the atoms farthest from the cores. A charge counts only where our own test finds its carriers bound to the defect, and not spread through the cell or along a core. A carrier that only a hybrid's own relaxation would trap is missed.", "search": "At the core the learned potential PET-MAD made 67 relaxations, from unlike sites and from random leaps. At each charge of the main search another learned potential relaxed 47 starts. DFT relaxed 18 structures: the lowest of those and some sites picked for their strain or bonding, and at other charges its own lowest and some with a bond opened. The perfect crystal was searched likewise, with 3 in DFT.", "known_errors": "This kind of calculation missed its small check against measurements. In Si, r²SCAN binds neutral O 44% and neutral B 90% more strongly than measured, and neutral Au 53% more weakly, though measurements average over sites. A weaker check of sites, mostly against images of nitride alloys, passed with 9 of 10: in eight cases in GaN, AlN and diamond (four from one experiment) r²SCAN puts the solute on the observed side of the core, as its size alone would, and in GaN it picks the dislocation that gathers more Al, but not the one that gathers more Mg. Binding energies in other hosts, and the charge levels, are unchecked. In 15 repeats, a cell with 1.8 times the atoms changed r²SCAN's binding by 0.025 eV (3%) on average, and by up to 0.08 eV (20%) for a charged dopant in GaAs. In 5, a longer line changed it by 0.016 eV (1%) on average. In 29 random cases, two searches from different seeds, one twice as wide and neither with exchanges of atoms, gave main values within 0.05 eV in 25. For a vacancy and an interstitial in SiC they differed by 0.6 and 0.7 eV (19 and 66%). In 6 cases the energy at some charge differed by over 0.1 eV, so the other charges and the levels are less sure. On 67 bindings in 14 semiconductors, r²SCAN in VASP differed by 0.024 eV (2%) on average, and at most by 0.18 eV (43%), for Cu in InP. That leaves out five in which VASP ended in another spin state, and those in which it gave no value. In 58 tests of r²SCAN, PBEsol and RPBE on small cells, these settings gave forces within 0.5% of those at 600 eV with the default cores.", "charge": {"at_the_core": 1, "in_the_perfect_crystal": 1}, "binding_energy_eV": {"r²SCAN": 0.94, "HSE06": 0.94, "dielectric-dependent r²SCAN hybrid": 0.96}, "agreement": "All find attraction. They span 0.02 eV, or 2% of their mean size.", "by_charge": {"+1": {"r²SCAN at the core": "4 C at 1.99–2.11 Å, 0.0 μB", "r²SCAN in the perfect crystal": "4 C at 2.02 Å, 0.0 μB", "binding_eV": {"r²SCAN": 0.94, "HSE06": 0.94}}, "0": {"r²SCAN at the core": "4 C at 1.88–2.11 Å, 1.0 μB", "r²SCAN in the perfect crystal": "leaves electrons in a band"}, "−1": {"r²SCAN at the core": "4 C at 1.87–2.10 Å, 0.0 μB", "r²SCAN in the perfect crystal": "leaves electrons in a band"}}, "charge_levels": {"about": "Transitions between the charges that count, in eV above the perfect crystal's valence edge, so with no shallow, hydrogen-like ones. HSE06 has only the charges that r²SCAN makes stable, or nearly so, in or near its gap, at the core or in the crystal. The core's are given only within the window in which the clean core stays neutral, as judged by the clean array's bands and by opening a bond to trap two carriers.", "r²SCAN": {"crystal's_gap": 1.72, "in_the_perfect_crystal": "none found", "window": [0.49, 1.72], "at_the_core": {"+1/0": 1.12, "0/−1": 1.39}, "binding_eV_with_the_Fermi_level_at_the_window's_ends": [0.94, 1.87]}, "HSE06": {"crystal's_gap": 2.23, "in_the_perfect_crystal": "none found", "window": [0.53, 2.23], "at_the_core": {"+1/0": 1.75, "0/−1": 1.76}, "binding_eV_with_the_Fermi_level_at_the_window's_ends": [0.94, 1.89]}}, "structures_in_r²SCAN": {"about": "Of the main states. Atoms are given in Å from the guest, with z along the line, and at the core y normal to {111}. The crystal's nearest neighbours are 1.89 Å apart. A Löwdin charge depends on its basis, and suits only a comparison of the two places.", "clean_core": {"period_ang": 6.16, "in_6.16_ang_of_line": {"rings_of_3_4_5_or_7_atoms": {"5": 3}, "atoms_without_their_four_usual_neighbours": {"C bonded to 1 C and 3 Si": 2}}, "shortest_and_longest_bonds_ang": {"Si–C": [1.81, 1.98], "C–C": [1.74, 1.74]}, "least_and_greatest_bond_angle_deg": [89, 128]}, "at_the_core": {"ang_from_the_core's_middle": 2.7, "side": "away from the extra half-plane (stretched)", "clean_site's_Voronoi_volume_percent_over_the_crystal's": 4.5, "clean_site's_neighbours": {"C": 4}, "electron's_potential_energy_at_the_clean_site_over_the_far_atoms'_eV": -0.24, "nearest_atoms": "4 C at 1.99–2.11 Å", "ang_off_its_site": 0.12, "host_atoms_that_moved_over_0.3_bonds": 0, "Lowdin_charge_e": 1.23, "moment_added_to_the_cell_muB": 0.0, "charge_correction_eV": 0.11, "atoms": ["Nb 0.00 0.00 0.00", "C 1.05 -0.58 -1.58", "C 0.09 2.05 -0.15", "C -1.95 -0.59 -0.43", "C 1.16 -0.64 1.64", "Si -2.73 0.10 1.17", "Si 1.21 -2.49 -1.11", "Si 0.11 0.02 3.02", "Si -0.84 2.62 1.40", "C -0.40 -3.18 -0.26", "Si 0.05 0.06 -3.22", "C -1.73 -0.57 2.67", "Si 2.87 0.10 -1.48", "Si 1.91 2.63 -0.04", "Si -0.85 2.63 -1.74", "Si -2.06 -2.47 -0.61", "Si 2.90 0.09 1.62", "Si 1.30 -2.50 1.83", "Si -2.73 0.10 -1.97"]}, "in_the_perfect_crystal": {"nearest_atoms": "4 C at 2.02 Å", "ang_off_its_site": 0.0, "host_atoms_that_moved_over_0.3_bonds": 0, "Lowdin_charge_e": 1.21, "moment_added_to_the_cell_muB": 0.0, "charge_correction_eV": 0.11, "atoms": ["Nb 0.00 0.00 0.00", "C 0.96 -0.68 1.65", "C 0.96 -0.68 -1.65", "C 0.00 2.02 0.00", "C -1.91 -0.68 0.00", "Si -0.01 0.01 -3.13", "Si -0.01 0.01 3.13", "Si -0.91 2.55 -1.57", "Si -2.71 0.01 -1.57", "Si -0.91 2.55 1.57", "Si -2.71 0.01 1.57", "Si 1.82 2.55 0.00", "Si -1.80 -2.56 0.00", "Si 2.72 0.00 -1.56", "Si 2.72 0.00 1.56", "Si 0.90 -2.57 -1.56", "Si 0.90 -2.57 1.56"]}}, "run_times": ["r²SCAN relaxation of the host alone in the dipole's cell, with a search for lower electronic states, in our DFT code (576 atoms): 290 s on 16 vCPUs (AMD EPYC).", "a search of a defect's sites and shapes, with the learned potential PET-MAD, 2 runs (576 atoms): 253 to 316 s each on 16 vCPUs (Intel Xeon).", "r²SCAN relaxation of the defect in the dipole's cell, with a search for lower electronic states, in our DFT code, 18 runs (576 atoms): 23 to 102 s each on one H100.", "relaxations with a learned potential, and not DFT, 6 runs (576 atoms): 4 to 9 s each on one shared H100.", "r²SCAN relaxation of the host after the guest has left, in the dipole's cell, with a search for lower electronic states, in our DFT code, 2 runs (576 atoms): 21 s each on one H100.", "HSE06 single point of the defect in the dipole's cell, with a search for lower electronic states, in our DFT code, 3 runs (576 atoms): 35 to 59 s each on one H100.", "HSE06 single point of the host alone in the dipole's cell, with a search for lower electronic states, in our DFT code (576 atoms): 27 s on one H200.", "r²SCAN relaxation of carriers that the clean core traps, in the dipole's cell, with a search for lower electronic states, in our DFT code, 2 runs (576 atoms): 24 to 25 s each on one H100.", "HSE06 single point of carriers that the clean core traps, in the dipole's cell, with a search for lower electronic states, in our DFT code (576 atoms): 36 s on one H100.", "dielectric-dependent r²SCAN hybrid single point of the defect in the dipole's cell, with a search for lower electronic states, in our DFT code (576 atoms): 60 s on one H100.", "dielectric-dependent r²SCAN hybrid single point of the host alone in the dipole's cell, with a search for lower electronic states, in our DFT code (576 atoms): 38 s on one H200.", "r²SCAN relaxation of the host alone in the perfect supercell, with a search for lower electronic states, in our DFT code (576 atoms): 245 s on 16 vCPUs (AMD EPYC).", "r²SCAN relaxation of the defect in the perfect supercell, with a search for lower electronic states, in our DFT code, 3 runs (576 atoms): 23 to 43 s each on one H100.", "HSE06 single point of the defect in the perfect supercell, with a search for lower electronic states, in our DFT code (576 atoms): 33 s on one H100.", "HSE06 single point of the host alone in the perfect supercell, with a search for lower electronic states, in our DFT code (576 atoms): 29 s on one H200.", "dielectric-dependent r²SCAN hybrid single point of the defect in the perfect supercell, with a search for lower electronic states, in our DFT code (576 atoms): 42 s on one H100.", "dielectric-dependent r²SCAN hybrid single point of the host alone in the perfect supercell, with a search for lower electronic states, in our DFT code (576 atoms): 36 s on one H200."]}